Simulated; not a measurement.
{"formula": "CeFeSiN", "space_group": "P4/nmm", "property": "band gap", "method": {"name": "HSE06, without phonons or spin–orbit coupling", "program": "dft", "known_error": "In our tests HSE06 left no gap in two magnets that are measured to have one of about 1 eV or more."}, "notes": ["The calculation keeps the crystal's symmetry, so it could miss a gap that needs orbitals or charges to order, or atoms to pair.", "The remaining notes are on the crystal's structure and ground state.", "r²SCAN leaves the 4f electron of trivalent Ce at the Fermi level, which can make an insulator a metal. A partly filled 4f shell has several states in r²SCAN, and a calculation can end in one that is up to 0.1 eV per atom above the lowest.", "r²SCAN can give a metal moments that are too large, or that the real one lacks, and can choose the wrong order."], "values": {"band_gap_eV": 0.0}, "structure": {"origin_choice": 2, "cell": {"a": 3.734, "c": 8.538}, "sites": [["Ce", "2c", 0.25, 0.25, 0.3461], ["Fe", "2a", 0.75, 0.25, 0], ["Si", "2c", 0.25, 0.25, 0.8362], ["N", "2c", 0.25, 0.25, 0.6281]], "relaxed_in": "r²SCAN", "starting_structure": "a calculated one from the Alexandria database"}, "ground_state": {"method": "r²SCAN", "program": "dft", "energy_above_hull_meV_per_atom": 0, "band_gap_eV": 0.0, "magnetic_order": "ferromagnetic"}, "notes_on_the_results": {"notes": ["Neither spin has a gap at the Fermi level in HSE06."]}, "run_times": {"this_property": ["HSE06 single point with band energies, 2 runs (8 atoms, 128 k-points, bands at 5 k-points, spin-polarised): 2.4 to 3.8 min each on 16 vCPUs (Intel Xeon).", "PBEsol+U single point, 4 runs (8 atoms, 18 k-points, spin-polarised): 8 to 14 s each on 4 vCPUs (Intel Xeon), summing to 47 s.", "PBEsol+U search for the lowest filling of the orbitals (8 atoms, 18 k-points, spin-polarised, light settings): 12 s on 4 vCPUs (Intel Xeon).", "Together these used 1.7 vCPU-hours."]}}